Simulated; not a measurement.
{"material": "amorphous Si₀.₇Er₀.₃O₁.₈₅ on 4H-SiC", "family": "amorphous insulators on GaN and silicon carbide", "design": {"channel": "4H-SiC", "host": "Si", "guest": "Er", "share": 0.3, "nitrogen": 0}, "what": "one periodic stack of amorphous Si₀.₇Er₀.₃O₁.₈₅ and 4H-SiC(0001), with two interfaces", "formula": "Er10C120H24O75Si144", "method": "Quenched from the melt with the learned potential PET-MAD, and partly relaxed in r²SCAN (our DFT code) with the channel's inner planes held. The barriers use this stack's line-up, HSE06 edges for the channel, and dielectric-dependent PBE0 edges for the vibrating glass. The channel is two mirrored halves, whose backs are capped with hydrogen and face each other across a gap.", "check_against_measurements": {"summary": "Barriers for holes were compared with 18 photoemission values from three groups, mostly of simple oxides on GaN. A change of insulator within one group's values was 0.63 eV off, against 1.03 eV for predicting no change, but among the metal oxides alone it was hardly better than predicting no change. Barriers for electrons failed the same check (1.6 eV off, no better than no change), and oxynitrides, the interface's own dipole and the other properties are unchecked.", "properties": {"barrier for holes": {"bar": "missed, with an error in a change of 0.63 eV, where 0.5 was allowed and predicting no change gives 1.03", "least_change_taken_as_resolved": "0.65 eV"}}, "failed": {"barrier for electrons": "an error in a change of 1.63 eV, against a bar of 0.50 and 1.60 for predicting no change"}}, "known_limit": "Against 12 measured cases on GaN and SiC, ten of this method's conduction edges were within about 0.8 eV, as often high as low. MgO's was about 3 eV too low, and that of an oxide of Al and Ti 1.5 eV too high. So a change in the barrier for electrons between insulators was no better than predicting none. Where our DFT code holds a lanthanide's 4f shell in the core, it uses pslibrary's PAW files with an added f projector. That projector was set by agreement with VASP, so a repeat in VASP isn't wholly independent.", "caveats": ["The learned potential treated Er as Y. DFT has Er with its 4f shell in the core, so the edges leave out any 4f levels.", "By our own rule, a cell is partly crystallised if its cations' strongest Bragg peak is over half a perfect crystal's. Glassy ones have 0.15 to 0.4 of it, and some lie between.", "The hybrid's gaps of these glasses can miss those of real films by about 2 eV either way. Silica's is 9.9 eV against a measured 8.9 (Afanas'ev and Stesmans, 2000), and MgO's barriers on GaN are 2.3 eV for holes and 0.1 for electrons, against a measured 1.2 and 2.8 (Supardan and colleagues, 2019)."], "against_photoemission": "This very pair wasn't compared. In the check's SiO₂ on 4H-SiC, the insulator's conduction edge over the channel's valence edge is 0.13 eV above one group's measured value, and the barrier for holes is 0.88 eV above one group's measured value. This design may miss by another amount.", "quench_ps": 13.8, "partly_crystallised": false, "strongest_bragg_peak_of_the_cations": 0.301, "barriers_ev": {"electrons": 1.474, "holes": 3.284}, "r2scan_gap_at_one_k_point_ev": 3.087, "largest_force_left_ev_angstrom": 0.064, "structure_from_learned_potential": {"lattice_angstrom": [[9.228, 5.328, 0.0], [-9.228, 5.328, 0.0], [0.0, 0.0, 44.328]], "sites_fractional": [["Si", 0.9963, 0.4994, 0.6181], ["Si", 0.162, 0.8422, 0.6182], ["Si", 0.9959, 0.003, 0.6212], ["Si", 0.1672, 0.3399, 0.6174], ["Si", 0.3364, 0.674, 0.6155], ["Si", 0.3386, 0.1767, 0.6213], ["Si", 0.5026, 0.507, 0.6174], ["Si", 0.6703, 0.8347, 0.6195], ["Si", 0.4958, 0.997, 0.6188], ["Si", 0.6709, 0.3378, 0.6174], ["Si", 0.8328, 0.6691, 0.617], ["Si", 0.8326, 0.1671, 0.6171], ["C", 0.1657, 0.6715, 0.6058], ["C", 0.3338, 0.0066, 0.6054], ["C", 0.1682, 0.1709, 0.6066], ["C", 0.3338, 0.5051, 0.6032], ["C", 0.5025, 0.8367, 0.6037], ["C", 0.5023, 0.3385, 0.605], ["C", 0.6659, 0.6686, 0.6031], ["C", 0.8334, 0.0013, 0.6039], ["C", 0.6625, 0.1654, 0.6045], ["C", 0.8351, 0.5024, 0.6027], ["C", 0.9983, 0.8394, 0.6037], ["C", 0.0012, 0.3367, 0.6034], ["Si", 0.1659, 0.6674, 0.5617], ["Si", 0.3335, 0.002, 0.562], ["Si", 0.1666, 0.1667, 0.5625], ["Si", 0.3335, 0.5009, 0.5608], ["Si", 0.5011, 0.8342, 0.5612], ["Si", 0.5003, 0.334, 0.5618], ["Si", 0.6665, 0.6671, 0.5612], ["Si", 0.8336, 0.9996, 0.5618], ["Si", 0.6654, 0.1658, 0.5617], ["Si", 0.8336, 0.5002, 0.561], ["Si", 0.9995, 0.8351, 0.5616], ["Si", 0.0002, 0.3337, 0.5611], ["C", 0.1667, 0.5, 0.5473], ["C", 0.3333, 0.8333, 0.5473], ["C", 0.1667, 1.0, 0.5473], ["C", 0.3333, 0.3333, 0.5473], ["C", 0.5, 0.6667, 0.5473], ["C", 0.5, 0.1667, 0.5473], ["C", 0.6667, 0.5, 0.5473], ["C", 0.8333, 0.8333, 0.5473], ["C", 0.6667, 1.0, 0.5473], ["C", 0.8333, 0.3333, 0.5473], ["C", 0.0, 0.6667, 0.5473], ["C", 0.0, 0.1667, 0.5473], ["Si", 0.1667, 0.5, 0.5046], ["Si", 0.3333, 0.8333, 0.5046], ["Si", 0.1667, 1.0, 0.5046], ["Si", 0.3333, 0.3333, 0.5046], ["Si", 0.5, 0.6667, 0.5046], ["Si", 0.5, 0.1667, 0.5046], ["Si", 0.6667, 0.5, 0.5046], ["Si", 0.8333, 0.8333, 0.5046], ["Si", 0.6667, 1.0, 0.5046], ["Si", 0.8333, 0.3333, 0.5046], ["Si", 0.0, 0.6667, 0.5046], ["Si", 0.0, 0.1667, 0.5046], ["C", 0.1667, 0.6667, 0.4904], ["C", 0.3333, 0.0, 0.4904], ["C", 0.1667, 0.1667, 0.4904], ["C", 0.3333, 0.5, 0.4904], ["C", 0.5, 0.8333, 0.4904], ["C", 0.5, 0.3333, 0.4904], ["C", 0.6667, 0.6667, 0.4904], ["C", 0.8333, 0.0, 0.4904], ["C", 0.6667, 0.1667, 0.4904], ["C", 0.8333, 0.5, 0.4904], ["C", 0.0, 0.8333, 0.4904], ["C", 0.0, 0.3333, 0.4904], ["Si", 0.1667, 0.6667, 0.4478], ["Si", 0.3333, 0.0, 0.4478], ["Si", 0.1667, 0.1667, 0.4478], ["Si", 0.3333, 0.5, 0.4478], ["Si", 0.5, 0.8333, 0.4478], ["Si", 0.5, 0.3333, 0.4478], ["Si", 0.6667, 0.6667, 0.4478], ["Si", 0.8333, 0.0, 0.4478], ["Si", 0.6667, 0.1667, 0.4478], ["Si", 0.8333, 0.5, 0.4478], ["Si", 0.0, 0.8333, 0.4478], ["Si", 0.0, 0.3333, 0.4478], ["C", 1.0, 0.5, 0.4337], ["C", 0.1667, 0.8333, 0.4337], ["C", 0.0, 0.0, 0.4337], ["C", 0.1667, 0.3333, 0.4337], ["C", 0.3333, 0.6667, 0.4337], ["C", 0.3333, 0.1667, 0.4337], ["C", 0.5, 0.5, 0.4337], ["C", 0.6667, 0.8333, 0.4337], ["C", 0.5, 1.0, 0.4337], ["C", 0.6667, 0.3333, 0.4337], ["C", 0.8333, 0.6667, 0.4337], ["C", 0.8333, 0.1667, 0.4337], ["Si", 1.0, 0.5, 0.391], ["Si", 0.1667, 0.8333, 0.391], ["Si", 0.0, 0.0, 0.391], ["Si", 0.1667, 0.3333, 0.391], ["Si", 0.3333, 0.6667, 0.391], ["Si", 0.3333, 0.1667, 0.391], ["Si", 0.5, 0.5, 0.391], ["Si", 0.6667, 0.8333, 0.391], ["Si", 0.5, 1.0, 0.391], ["Si", 0.6667, 0.3333, 0.391], ["Si", 0.8333, 0.6667, 0.391], ["Si", 0.8333, 0.1667, 0.391], ["C", 0.1667, 0.6667, 0.3768], ["C", 0.3333, 0.0, 0.3768], ["C", 0.1667, 0.1667, 0.3768], ["C", 0.3333, 0.5, 0.3768], ["C", 0.5, 0.8333, 0.3768], ["C", 0.5, 0.3333, 0.3768], ["C", 0.6667, 0.6667, 0.3768], ["C", 0.8333, 0.0, 0.3768], ["C", 0.6667, 0.1667, 0.3768], ["C", 0.8333, 0.5, 0.3768], ["C", 0.0, 0.8333, 0.3768], ["C", 0.0, 0.3333, 0.3768], ["H", 0.1667, 0.6667, 0.3526], ["H", 0.3333, 0.0, 0.3526], ["H", 0.1667, 0.1667, 0.3526], ["H", 0.3333, 0.5, 0.3526], ["H", 0.5, 0.8333, 0.3526], ["H", 0.5, 0.3333, 0.3526], ["H", 0.6667, 0.6667, 0.3526], ["H", 0.8333, 0.0, 0.3526], ["H", 0.6667, 0.1667, 0.3526], ["H", 0.8333, 0.5, 0.3526], ["H", 0.0, 0.8333, 0.3526], ["H", 0.0, 0.3333, 0.3526], ["Si", 0.9944, 0.4994, 0.9988], ["Si", 0.1694, 0.8369, 0.9988], ["Si", 0.0031, 0.0029, 0.0022], ["Si", 0.1665, 0.3339, 0.0029], ["Si", 0.3238, 0.66, 0.001], ["Si", 0.3333, 0.1685, 0.9992], ["Si", 0.492, 0.5063, 0.9977], ["Si", 0.6662, 0.8367, 0.9998], ["Si", 0.4981, 0.9947, 0.9984], ["Si", 0.6659, 0.335, 0.9989], ["Si", 0.8331, 0.6731, 0.9987], ["Si", 0.8363, 0.1673, 0.0009], ["C", 0.1606, 0.6661, 0.0137], ["C", 0.3363, 0.0017, 0.0135], ["C", 0.1679, 0.1679, 0.0159], ["C", 0.33, 0.4996, 0.0157], ["C", 0.496, 0.8295, 0.0138], ["C", 0.5004, 0.3393, 0.012], ["C", 0.6645, 0.6686, 0.0127], ["C", 0.8333, 0.0003, 0.0149], ["C", 0.6657, 0.1655, 0.0124], ["C", 0.8311, 0.503, 0.0132], ["C", 0.0012, 0.8352, 0.0138], ["C", 0.9985, 0.3362, 0.0147], ["Si", 0.1652, 0.6664, 0.0565], ["Si", 0.3341, 0.0002, 0.0562], ["Si", 0.1672, 0.1667, 0.0576], ["Si", 0.3333, 0.4999, 0.0575], ["Si", 0.4991, 0.8327, 0.0566], ["Si", 0.5002, 0.3349, 0.0557], ["Si", 0.666, 0.6666, 0.0561], ["Si", 0.8332, 0.9999, 0.0572], ["Si", 0.666, 0.1662, 0.0562], ["Si", 0.833, 0.5008, 0.0563], ["Si", 0.0004, 0.8334, 0.0566], ["Si", 0.9996, 0.3343, 0.0571], ["C", 0.1667, 0.5, 0.0709], ["C", 0.3333, 0.8333, 0.0709], ["C", 0.1667, 1.0, 0.0709], ["C", 0.3333, 0.3333, 0.0709], ["C", 0.5, 0.6667, 0.0709], ["C", 0.5, 0.1667, 0.0709], ["C", 0.6667, 0.5, 0.0709], ["C", 0.8333, 0.8333, 0.0709], ["C", 0.6667, 1.0, 0.0709], ["C", 0.8333, 0.3333, 0.0709], ["C", 0.0, 0.6667, 0.0709], ["C", 0.0, 0.1667, 0.0709], ["Si", 0.1667, 0.5, 0.1136], ["Si", 0.3333, 0.8333, 0.1136], ["Si", 0.1667, 1.0, 0.1136], ["Si", 0.3333, 0.3333, 0.1136], ["Si", 0.5, 0.6667, 0.1136], ["Si", 0.5, 0.1667, 0.1136], ["Si", 0.6667, 0.5, 0.1136], ["Si", 0.8333, 0.8333, 0.1136], ["Si", 0.6667, 1.0, 0.1136], ["Si", 0.8333, 0.3333, 0.1136], ["Si", 0.0, 0.6667, 0.1136], ["Si", 0.0, 0.1667, 0.1136], ["C", 0.1667, 0.6667, 0.1278], ["C", 0.3333, 0.0, 0.1278], ["C", 0.1667, 0.1667, 0.1278], ["C", 0.3333, 0.5, 0.1278], ["C", 0.5, 0.8333, 0.1278], ["C", 0.5, 0.3333, 0.1278], ["C", 0.6667, 0.6667, 0.1278], ["C", 0.8333, 0.0, 0.1278], ["C", 0.6667, 0.1667, 0.1278], ["C", 0.8333, 0.5, 0.1278], ["C", 0.0, 0.8333, 0.1278], ["C", 0.0, 0.3333, 0.1278], ["Si", 0.1667, 0.6667, 0.1704], ["Si", 0.3333, 0.0, 0.1704], ["Si", 0.1667, 0.1667, 0.1704], ["Si", 0.3333, 0.5, 0.1704], ["Si", 0.5, 0.8333, 0.1704], ["Si", 0.5, 0.3333, 0.1704], ["Si", 0.6667, 0.6667, 0.1704], ["Si", 0.8333, 0.0, 0.1704], ["Si", 0.6667, 0.1667, 0.1704], ["Si", 0.8333, 0.5, 0.1704], ["Si", 0.0, 0.8333, 0.1704], ["Si", 0.0, 0.3333, 0.1704], ["C", 1.0, 0.5, 0.1845], ["C", 0.1667, 0.8333, 0.1845], ["C", 0.0, 0.0, 0.1845], ["C", 0.1667, 0.3333, 0.1845], ["C", 0.3333, 0.6667, 0.1845], ["C", 0.3333, 0.1667, 0.1845], ["C", 0.5, 0.5, 0.1845], ["C", 0.6667, 0.8333, 0.1845], ["C", 0.5, 1.0, 0.1845], ["C", 0.6667, 0.3333, 0.1845], ["C", 0.8333, 0.6667, 0.1845], ["C", 0.8333, 0.1667, 0.1845], ["Si", 1.0, 0.5, 0.2272], ["Si", 0.1667, 0.8333, 0.2272], ["Si", 0.0, 0.0, 0.2272], ["Si", 0.1667, 0.3333, 0.2272], ["Si", 0.3333, 0.6667, 0.2272], ["Si", 0.3333, 0.1667, 0.2272], ["Si", 0.5, 0.5, 0.2272], ["Si", 0.6667, 0.8333, 0.2272], ["Si", 0.5, 1.0, 0.2272], ["Si", 0.6667, 0.3333, 0.2272], ["Si", 0.8333, 0.6667, 0.2272], ["Si", 0.8333, 0.1667, 0.2272], ["C", 0.1667, 0.6667, 0.2414], ["C", 0.3333, 0.0, 0.2414], ["C", 0.1667, 0.1667, 0.2414], ["C", 0.3333, 0.5, 0.2414], ["C", 0.5, 0.8333, 0.2414], ["C", 0.5, 0.3333, 0.2414], ["C", 0.6667, 0.6667, 0.2414], ["C", 0.8333, 0.0, 0.2414], ["C", 0.6667, 0.1667, 0.2414], ["C", 0.8333, 0.5, 0.2414], ["C", 0.0, 0.8333, 0.2414], ["C", 0.0, 0.3333, 0.2414], ["H", 0.1667, 0.6667, 0.2656], ["H", 0.3333, 0.0, 0.2656], ["H", 0.1667, 0.1667, 0.2656], ["H", 0.3333, 0.5, 0.2656], ["H", 0.5, 0.8333, 0.2656], ["H", 0.5, 0.3333, 0.2656], ["H", 0.6667, 0.6667, 0.2656], ["H", 0.8333, 0.0, 0.2656], ["H", 0.6667, 0.1667, 0.2656], ["H", 0.8333, 0.5, 0.2656], ["H", 0.0, 0.8333, 0.2656], ["H", 0.0, 0.3333, 0.2656], ["O", 0.6705, 0.8254, 0.6553], ["Si", 0.1654, 0.1616, 0.8565], ["O", 0.842, 0.1805, 0.6527], ["Si", 0.3384, 0.5125, 0.6684], ["O", 0.6735, 0.9555, 0.8113], ["Si", 0.7845, 0.541, 0.7318], ["O", 0.5544, 0.702, 0.8629], ["O", 0.3495, 0.6718, 0.6559], ["O", 0.4263, 0.2358, 0.9046], ["O", 0.8229, 0.5293, 0.9184], ["O", 0.8426, 0.5263, 0.699], ["O", 0.691, 0.6154, 0.7262], ["Si", 0.6059, 0.7983, 0.7939], ["O", 0.0342, 0.1655, 0.9169], ["O", 0.3588, 0.203, 0.6584], ["O", 0.1541, 0.0702, 0.8258], ["Si", 0.4412, 0.3766, 0.8893], ["Si", 0.4047, 0.8251, 0.6796], ["O", 0.022, 0.7934, 0.9137], ["O", 0.2669, 0.0341, 0.7038], ["O", 0.2942, 0.6319, 0.9648], ["O", 0.1717, 0.458, 0.8166], ["O", 0.1769, 0.8421, 0.9625], ["O", 0.3751, 0.2041, 0.7932], ["O", 0.6375, 0.0827, 0.7383], ["O", 0.3348, 0.5344, 0.7036], ["O", 0.6506, 0.9989, 0.9116], ["O", 0.131, 0.0377, 0.8798], ["Er", 0.5273, 0.1126, 0.8903], ["O", 0.2173, 0.525, 0.9147], ["O", 0.4777, 0.5104, 0.6546], ["O", 0.3062, 0.9309, 0.8002], ["O", 0.806, 0.2789, 0.7003], ["O", 0.1282, 0.0163, 0.7645], ["Er", 0.8997, 0.4783, 0.7898], ["O", 0.8303, 0.6668, 0.6525], ["O", 0.7512, 0.5131, 0.812], ["O", 0.3254, 0.1655, 0.9635], ["O", 0.671, 0.8567, 0.9629], ["O", 0.9183, 0.6217, 0.7551], ["Er", 0.9549, 0.159, 0.6893], ["Si", 0.6429, 0.9352, 0.7294], ["O", 0.9892, 0.0097, 0.6581], ["O", 0.4136, 0.4873, 0.9086], ["O", 0.7412, 0.7205, 0.9076], ["O", 0.9808, 0.4839, 0.6553], ["Si", 0.1632, 0.8726, 0.6905], ["O", 0.2595, 0.7922, 0.6978], ["Si", 0.2744, 0.5681, 0.7864], ["Si", 0.7088, 0.1176, 0.819], ["Si", 0.6708, 0.6596, 0.8742], ["O", 0.505, 0.9729, 0.9611], ["O", 0.3087, 0.4784, 0.761], ["Si", 0.425, 0.0954, 0.8098], ["O", 0.6837, 0.3352, 0.9619], ["O", 0.8146, 0.7266, 0.8523], ["O", 0.0131, 0.0264, 0.9648], ["Er", 0.3217, 0.5822, 0.8687], ["O", 0.9717, 0.4866, 0.9608], ["O", 0.6903, 0.3463, 0.654], ["O", 0.0203, 0.8137, 0.7098], ["O", 0.5951, 0.4798, 0.8728], ["Er", 0.1262, 0.8183, 0.764], ["O", 0.4123, 0.0853, 0.8465], ["O", 0.307, 0.3222, 0.8626], ["O", 0.1642, 0.622, 0.7763], ["O", 0.5191, 0.8437, 0.7045], ["Si", 0.669, 0.2338, 0.7236], ["O", 0.1883, 0.373, 0.6553], ["Si", 0.0169, 0.1751, 0.9522], ["O", 0.7222, 0.3704, 0.7476], ["O", 0.0384, 0.2115, 0.8489], ["Si", 0.2659, 0.3979, 0.7278], ["Er", 0.184, 0.876, 0.8521], ["O", 0.2076, 0.6987, 0.8679], ["Si", 0.3779, 0.199, 0.6952], ["O", 0.3446, 0.3067, 0.7155], ["Er", 0.1914, 0.7162, 0.9228], ["Si", 0.3649, 0.5663, 0.9369], ["Si", 0.8224, 0.4049, 0.9391], ["Er", 0.8556, 0.1475, 0.8913], ["O", 0.1547, 0.3199, 0.9658], ["O", 0.458, 0.7414, 0.9235], ["O", 0.1164, 0.2266, 0.7898], ["Si", 0.8325, 0.4087, 0.6753], ["O", 0.4669, 0.9587, 0.6558], ["O", 0.8833, 0.2501, 0.8069], ["O", 0.4316, 0.6822, 0.8024], ["O", 0.0968, 0.3027, 0.7233], ["O", 0.7958, 0.9711, 0.7151], ["Er", 0.1982, 0.0285, 0.9278], ["Si", 0.197, 0.1289, 0.7906], ["O", 0.8375, 0.6939, 0.9622], ["O", 0.5983, 0.1559, 0.8014], ["Si", 0.8587, 0.6931, 0.9256], ["O", 0.6001, 0.8346, 0.7589], ["O", 0.3198, 0.9388, 0.903], ["Si", 0.0506, 0.2837, 0.815], ["O", 0.1552, 0.8601, 0.6543], ["O", 0.5365, 0.2273, 0.7052], ["O", 0.7126, 0.1438, 0.8545], ["O", 0.7186, 0.7404, 0.799], ["Er", 0.8014, 0.7767, 0.689], ["O", 0.4645, 0.5297, 0.9622], ["Si", 0.8181, 0.6847, 0.8171], ["O", 0.8076, 0.291, 0.9137], ["O", 0.867, 0.1682, 0.9638], ["O", 0.9931, 0.7534, 0.8093], ["Si", 0.5741, 0.893, 0.9399]]}, "structure_after_r2scan": {"lattice_angstrom": [[9.228, 5.328, 0.0], [-9.228, 5.328, 0.0], [0.0, 0.0, 44.328]], "sites_fractional": [["Si", 0.9973, 0.4968, 0.6176], ["Si", 0.162, 0.8382, 0.6184], ["Si", 0.9966, 0.0002, 0.6209], ["Si", 0.1675, 0.3377, 0.6173], ["Si", 0.336, 0.6717, 0.6156], ["Si", 0.3392, 0.1739, 0.621], ["Si", 0.5026, 0.5052, 0.6176], ["Si", 0.6709, 0.8332, 0.6196], ["Si", 0.4961, 0.9945, 0.619], ["Si", 0.6716, 0.3358, 0.6178], ["Si", 0.8324, 0.6655, 0.6175], ["Si", 0.8347, 0.1665, 0.617], ["C", 0.1662, 0.6693, 0.6057], ["C", 0.3337, 0.0038, 0.6056], ["C", 0.1688, 0.1688, 0.6067], ["C", 0.334, 0.5035, 0.6034], ["C", 0.5025, 0.8344, 0.604], ["C", 0.5031, 0.337, 0.6053], ["C", 0.6665, 0.667, 0.6034], ["C", 0.834, 0.0001, 0.6039], ["C", 0.6632, 0.1636, 0.6049], ["C", 0.8351, 0.5001, 0.6029], ["C", 0.9983, 0.8362, 0.604], ["C", 0.0021, 0.3349, 0.6029], ["Si", 0.166, 0.667, 0.5617], ["Si", 0.3335, 0.0015, 0.5622], ["Si", 0.1666, 0.1663, 0.5625], ["Si", 0.3335, 0.5008, 0.5608], ["Si", 0.5012, 0.8338, 0.5614], ["Si", 0.5008, 0.334, 0.5619], ["Si", 0.6666, 0.6667, 0.5614], ["Si", 0.8335, 0.9993, 0.5618], ["Si", 0.6653, 0.1654, 0.5618], ["Si", 0.8335, 0.4998, 0.5611], ["Si", 0.9993, 0.8343, 0.5617], ["Si", 0.0004, 0.3334, 0.561], ["C", 0.1667, 0.5, 0.5473], ["C", 0.3333, 0.8333, 0.5473], ["C", 0.1667, 1.0, 0.5473], ["C", 0.3333, 0.3333, 0.5473], ["C", 0.5, 0.6667, 0.5473], ["C", 0.5, 0.1667, 0.5473], ["C", 0.6667, 0.5, 0.5473], ["C", 0.8333, 0.8333, 0.5473], ["C", 0.6667, 1.0, 0.5473], ["C", 0.8333, 0.3333, 0.5473], ["C", 0.0, 0.6667, 0.5473], ["C", 0.0, 0.1667, 0.5473], ["Si", 0.1667, 0.5, 0.5046], ["Si", 0.3333, 0.8333, 0.5046], ["Si", 0.1667, 1.0, 0.5046], ["Si", 0.3333, 0.3333, 0.5046], ["Si", 0.5, 0.6667, 0.5046], ["Si", 0.5, 0.1667, 0.5046], ["Si", 0.6667, 0.5, 0.5046], ["Si", 0.8333, 0.8333, 0.5046], ["Si", 0.6667, 1.0, 0.5046], ["Si", 0.8333, 0.3333, 0.5046], ["Si", 0.0, 0.6667, 0.5046], ["Si", 0.0, 0.1667, 0.5046], ["C", 0.1667, 0.6667, 0.4904], ["C", 0.3333, 0.0, 0.4904], ["C", 0.1667, 0.1667, 0.4904], ["C", 0.3333, 0.5, 0.4904], ["C", 0.5, 0.8333, 0.4904], ["C", 0.5, 0.3333, 0.4904], ["C", 0.6667, 0.6667, 0.4904], ["C", 0.8333, 0.0, 0.4904], ["C", 0.6667, 0.1667, 0.4904], ["C", 0.8333, 0.5, 0.4904], ["C", 0.0, 0.8333, 0.4904], ["C", 0.0, 0.3333, 0.4904], ["Si", 0.1667, 0.6667, 0.4478], ["Si", 0.3333, 0.0, 0.4478], ["Si", 0.1667, 0.1667, 0.4478], ["Si", 0.3333, 0.5, 0.4478], ["Si", 0.5, 0.8333, 0.4478], ["Si", 0.5, 0.3333, 0.4478], ["Si", 0.6667, 0.6667, 0.4478], ["Si", 0.8333, 0.0, 0.4478], ["Si", 0.6667, 0.1667, 0.4478], ["Si", 0.8333, 0.5, 0.4478], ["Si", 0.0, 0.8333, 0.4478], ["Si", 0.0, 0.3333, 0.4478], ["C", 1.0, 0.5, 0.4337], ["C", 0.1667, 0.8333, 0.4337], ["C", 0.0, 0.0, 0.4337], ["C", 0.1667, 0.3333, 0.4337], ["C", 0.3333, 0.6667, 0.4337], ["C", 0.3333, 0.1667, 0.4337], ["C", 0.5, 0.5, 0.4337], ["C", 0.6667, 0.8333, 0.4337], ["C", 0.5, 1.0, 0.4337], ["C", 0.6667, 0.3333, 0.4337], ["C", 0.8333, 0.6667, 0.4337], ["C", 0.8333, 0.1667, 0.4337], ["Si", 1.0, 0.5, 0.391], ["Si", 0.1667, 0.8333, 0.391], ["Si", 0.0, 0.0, 0.391], ["Si", 0.1667, 0.3333, 0.391], ["Si", 0.3333, 0.6667, 0.391], ["Si", 0.3333, 0.1667, 0.391], ["Si", 0.5, 0.5, 0.391], ["Si", 0.6667, 0.8333, 0.391], ["Si", 0.5, 1.0, 0.391], ["Si", 0.6667, 0.3333, 0.391], ["Si", 0.8333, 0.6667, 0.391], ["Si", 0.8333, 0.1667, 0.391], ["C", 0.1667, 0.6667, 0.3768], ["C", 0.3333, 0.0, 0.3768], ["C", 0.1667, 0.1667, 0.3768], ["C", 0.3333, 0.5, 0.3768], ["C", 0.5, 0.8333, 0.3768], ["C", 0.5, 0.3333, 0.3768], ["C", 0.6667, 0.6667, 0.3768], ["C", 0.8333, 0.0, 0.3768], ["C", 0.6667, 0.1667, 0.3768], ["C", 0.8333, 0.5, 0.3768], ["C", 0.0, 0.8333, 0.3768], ["C", 0.0, 0.3333, 0.3768], ["H", 0.1667, 0.6667, 0.3526], ["H", 0.3333, 0.0, 0.3526], ["H", 0.1667, 0.1667, 0.3526], ["H", 0.3333, 0.5, 0.3526], ["H", 0.5, 0.8333, 0.3526], ["H", 0.5, 0.3333, 0.3526], ["H", 0.6667, 0.6667, 0.3526], ["H", 0.8333, 0.0, 0.3526], ["H", 0.6667, 0.1667, 0.3526], ["H", 0.8333, 0.5, 0.3526], ["H", 0.0, 0.8333, 0.3526], ["H", 0.0, 0.3333, 0.3526], ["Si", 0.9943, 0.496, 0.9988], ["Si", 0.1699, 0.8338, 0.9989], ["Si", 0.0032, 0.0001, 0.0021], ["Si", 0.1671, 0.3314, 0.003], ["Si", 0.3241, 0.6573, 0.0013], ["Si", 0.3331, 0.1653, 0.9993], ["Si", 0.4928, 0.503, 0.9985], ["Si", 0.6664, 0.8335, 0.0003], ["Si", 0.4983, 0.9916, 0.9985], ["Si", 0.6661, 0.3319, 0.999], ["Si", 0.8333, 0.6695, 0.9988], ["Si", 0.8375, 0.1645, 0.0007], ["C", 0.1607, 0.6633, 0.0137], ["C", 0.3365, 0.9991, 0.0136], ["C", 0.1679, 0.1655, 0.0159], ["C", 0.3303, 0.4971, 0.016], ["C", 0.4961, 0.8269, 0.014], ["C", 0.5005, 0.336, 0.0121], ["C", 0.6654, 0.666, 0.0129], ["C", 0.8337, 0.9977, 0.0149], ["C", 0.6664, 0.1628, 0.0122], ["C", 0.8312, 0.5003, 0.0131], ["C", 0.0015, 0.8326, 0.0135], ["C", 0.999, 0.3338, 0.0146], ["Si", 0.165, 0.6658, 0.0565], ["Si", 0.3342, 0.9997, 0.0562], ["Si", 0.1672, 0.1663, 0.0575], ["Si", 0.333, 0.4993, 0.0576], ["Si", 0.4989, 0.832, 0.0566], ["Si", 0.5002, 0.3343, 0.0558], ["Si", 0.6662, 0.6661, 0.0562], ["Si", 0.8333, 0.9995, 0.0572], ["Si", 0.6663, 0.1656, 0.0561], ["Si", 0.833, 0.5004, 0.0562], ["Si", 0.0005, 0.8331, 0.0565], ["Si", 0.9997, 0.3339, 0.057], ["C", 0.1667, 0.5, 0.0709], ["C", 0.3333, 0.8333, 0.0709], ["C", 0.1667, 1.0, 0.0709], ["C", 0.3333, 0.3333, 0.0709], ["C", 0.5, 0.6667, 0.0709], ["C", 0.5, 0.1667, 0.0709], ["C", 0.6667, 0.5, 0.0709], ["C", 0.8333, 0.8333, 0.0709], ["C", 0.6667, 1.0, 0.0709], ["C", 0.8333, 0.3333, 0.0709], ["C", 0.0, 0.6667, 0.0709], ["C", 0.0, 0.1667, 0.0709], ["Si", 0.1667, 0.5, 0.1136], ["Si", 0.3333, 0.8333, 0.1136], ["Si", 0.1667, 1.0, 0.1136], ["Si", 0.3333, 0.3333, 0.1136], ["Si", 0.5, 0.6667, 0.1136], ["Si", 0.5, 0.1667, 0.1136], ["Si", 0.6667, 0.5, 0.1136], ["Si", 0.8333, 0.8333, 0.1136], ["Si", 0.6667, 1.0, 0.1136], ["Si", 0.8333, 0.3333, 0.1136], ["Si", 0.0, 0.6667, 0.1136], ["Si", 0.0, 0.1667, 0.1136], ["C", 0.1667, 0.6667, 0.1278], ["C", 0.3333, 0.0, 0.1278], ["C", 0.1667, 0.1667, 0.1278], ["C", 0.3333, 0.5, 0.1278], ["C", 0.5, 0.8333, 0.1278], ["C", 0.5, 0.3333, 0.1278], ["C", 0.6667, 0.6667, 0.1278], ["C", 0.8333, 0.0, 0.1278], ["C", 0.6667, 0.1667, 0.1278], ["C", 0.8333, 0.5, 0.1278], ["C", 0.0, 0.8333, 0.1278], ["C", 0.0, 0.3333, 0.1278], ["Si", 0.1667, 0.6667, 0.1704], ["Si", 0.3333, 0.0, 0.1704], ["Si", 0.1667, 0.1667, 0.1704], ["Si", 0.3333, 0.5, 0.1704], ["Si", 0.5, 0.8333, 0.1704], ["Si", 0.5, 0.3333, 0.1704], ["Si", 0.6667, 0.6667, 0.1704], ["Si", 0.8333, 0.0, 0.1704], ["Si", 0.6667, 0.1667, 0.1704], ["Si", 0.8333, 0.5, 0.1704], ["Si", 0.0, 0.8333, 0.1704], ["Si", 0.0, 0.3333, 0.1704], ["C", 1.0, 0.5, 0.1845], ["C", 0.1667, 0.8333, 0.1845], ["C", 0.0, 0.0, 0.1845], ["C", 0.1667, 0.3333, 0.1845], ["C", 0.3333, 0.6667, 0.1845], ["C", 0.3333, 0.1667, 0.1845], ["C", 0.5, 0.5, 0.1845], ["C", 0.6667, 0.8333, 0.1845], ["C", 0.5, 1.0, 0.1845], ["C", 0.6667, 0.3333, 0.1845], ["C", 0.8333, 0.6667, 0.1845], ["C", 0.8333, 0.1667, 0.1845], ["Si", 1.0, 0.5, 0.2272], ["Si", 0.1667, 0.8333, 0.2272], ["Si", 0.0, 0.0, 0.2272], ["Si", 0.1667, 0.3333, 0.2272], ["Si", 0.3333, 0.6667, 0.2272], ["Si", 0.3333, 0.1667, 0.2272], ["Si", 0.5, 0.5, 0.2272], ["Si", 0.6667, 0.8333, 0.2272], ["Si", 0.5, 1.0, 0.2272], ["Si", 0.6667, 0.3333, 0.2272], ["Si", 0.8333, 0.6667, 0.2272], ["Si", 0.8333, 0.1667, 0.2272], ["C", 0.1667, 0.6667, 0.2414], ["C", 0.3333, 0.0, 0.2414], ["C", 0.1667, 0.1667, 0.2414], ["C", 0.3333, 0.5, 0.2414], ["C", 0.5, 0.8333, 0.2414], ["C", 0.5, 0.3333, 0.2414], ["C", 0.6667, 0.6667, 0.2414], ["C", 0.8333, 0.0, 0.2414], ["C", 0.6667, 0.1667, 0.2414], ["C", 0.8333, 0.5, 0.2414], ["C", 0.0, 0.8333, 0.2414], ["C", 0.0, 0.3333, 0.2414], ["H", 0.1667, 0.6667, 0.2656], ["H", 0.3333, 0.0, 0.2656], ["H", 0.1667, 0.1667, 0.2656], ["H", 0.3333, 0.5, 0.2656], ["H", 0.5, 0.8333, 0.2656], ["H", 0.5, 0.3333, 0.2656], ["H", 0.6667, 0.6667, 0.2656], ["H", 0.8333, 0.0, 0.2656], ["H", 0.6667, 0.1667, 0.2656], ["H", 0.8333, 0.5, 0.2656], ["H", 0.0, 0.8333, 0.2656], ["H", 0.0, 0.3333, 0.2656], ["O", 0.6731, 0.8247, 0.6555], ["Si", 0.1663, 0.1455, 0.8584], ["O", 0.8496, 0.1833, 0.6527], ["Si", 0.3365, 0.5085, 0.6686], ["O", 0.6784, 0.9329, 0.8121], ["Si", 0.795, 0.5351, 0.7302], ["O", 0.5454, 0.6821, 0.864], ["O", 0.3472, 0.6687, 0.6567], ["O", 0.4292, 0.2215, 0.9057], ["O", 0.8212, 0.5199, 0.9181], ["O", 0.8627, 0.512, 0.6999], ["O", 0.698, 0.6037, 0.7229], ["Si", 0.6076, 0.7775, 0.7935], ["O", 0.0361, 0.1635, 0.9164], ["O", 0.3626, 0.1999, 0.6581], ["O", 0.1641, 0.0574, 0.8279], ["Si", 0.4399, 0.3621, 0.8909], ["Si", 0.4049, 0.8233, 0.6801], ["O", 0.0243, 0.7814, 0.9144], ["O", 0.2462, 0.0301, 0.7026], ["O", 0.2923, 0.6251, 0.9651], ["O", 0.1808, 0.4365, 0.8185], ["O", 0.1802, 0.8369, 0.9625], ["O", 0.3822, 0.1831, 0.7949], ["O", 0.6394, 0.0711, 0.7395], ["O", 0.3303, 0.5246, 0.704], ["O", 0.6487, 0.9878, 0.9121], ["O", 0.1351, 0.0223, 0.8817], ["Er", 0.5278, 0.0984, 0.8914], ["O", 0.2162, 0.5148, 0.9157], ["O", 0.4771, 0.5093, 0.6549], ["O", 0.3097, 0.9083, 0.8031], ["O", 0.8001, 0.2589, 0.6998], ["O", 0.1389, 0.9949, 0.7666], ["Er", 0.88, 0.4363, 0.786], ["O", 0.827, 0.6573, 0.6531], ["O", 0.7702, 0.4984, 0.8133], ["O", 0.3242, 0.1592, 0.9636], ["O", 0.6709, 0.8513, 0.9634], ["O", 0.9157, 0.6068, 0.7567], ["Er", 0.9536, 0.1455, 0.6883], ["Si", 0.6449, 0.9245, 0.7295], ["O", 0.9886, 0.0022, 0.6579], ["O", 0.4091, 0.4716, 0.9101], ["O", 0.7416, 0.7118, 0.9078], ["O", 0.9841, 0.4772, 0.6546], ["Si", 0.1563, 0.8642, 0.6908], ["O", 0.2645, 0.7977, 0.6993], ["Si", 0.271, 0.5459, 0.7876], ["Si", 0.714, 0.0948, 0.8201], ["Si", 0.6659, 0.6444, 0.8749], ["O", 0.503, 0.9655, 0.9612], ["O", 0.3025, 0.4586, 0.7612], ["Si", 0.4305, 0.0743, 0.8115], ["O", 0.683, 0.3307, 0.9621], ["O", 0.8067, 0.7079, 0.8527], ["O", 0.016, 0.023, 0.9644], ["Er", 0.3164, 0.5652, 0.8707], ["O", 0.9706, 0.4803, 0.9606], ["O", 0.6927, 0.3416, 0.6546], ["O", 0.0086, 0.7982, 0.7086], ["O", 0.593, 0.4656, 0.8744], ["Er", 0.1231, 0.793, 0.7703], ["O", 0.4192, 0.0671, 0.8483], ["O", 0.3058, 0.3068, 0.8646], ["O", 0.1495, 0.5888, 0.779], ["O", 0.5173, 0.8348, 0.7051], ["Si", 0.6644, 0.217, 0.7229], ["O", 0.188, 0.3694, 0.6552], ["Si", 0.0216, 0.1723, 0.9517], ["O", 0.7199, 0.3576, 0.7461], ["O", 0.0375, 0.1904, 0.8501], ["Si", 0.2648, 0.3848, 0.7273], ["Er", 0.1909, 0.8654, 0.8548], ["O", 0.2084, 0.6859, 0.8703], ["Si", 0.374, 0.1888, 0.6947], ["O", 0.3535, 0.3036, 0.7155], ["Er", 0.1912, 0.7052, 0.9237], ["Si", 0.3633, 0.5561, 0.938], ["Si", 0.8204, 0.3967, 0.9391], ["Er", 0.8519, 0.1366, 0.8931], ["O", 0.1581, 0.317, 0.9657], ["O", 0.4571, 0.7307, 0.9242], ["O", 0.1201, 0.205, 0.7911], ["Si", 0.8373, 0.3932, 0.6748], ["O", 0.4684, 0.9557, 0.6562], ["O", 0.8873, 0.2285, 0.8077], ["O", 0.4314, 0.6668, 0.8011], ["O", 0.0964, 0.2842, 0.7222], ["O", 0.797, 0.9628, 0.7145], ["Er", 0.2026, 0.0145, 0.9291], ["Si", 0.204, 0.1103, 0.7923], ["O", 0.8379, 0.6867, 0.9621], ["O", 0.6038, 0.1349, 0.8026], ["Si", 0.8593, 0.684, 0.9257], ["O", 0.6094, 0.8227, 0.7587], ["O", 0.3215, 0.926, 0.904], ["Si", 0.055, 0.2636, 0.8162], ["O", 0.1541, 0.848, 0.6546], ["O", 0.5251, 0.1988, 0.7055], ["O", 0.7148, 0.1224, 0.8554], ["O", 0.7136, 0.7112, 0.7989], ["Er", 0.8021, 0.7721, 0.688], ["O", 0.4655, 0.5248, 0.963], ["Si", 0.8219, 0.6681, 0.818], ["O", 0.8026, 0.28, 0.9139], ["O", 0.8718, 0.1652, 0.9636], ["O", 0.9983, 0.7547, 0.8121], ["Si", 0.5713, 0.8832, 0.9405]]}, "definitions": "The barrier for holes is the channel's valence edge less the insulator's, and that for electrons is the insulator's conduction edge less the channel's. By our own rule, the glass's valence edge passes over one filled level for every 20 anions, which in oxides usually puts it 0.2 to 0.7 eV under the highest, and with nitrogen can put it further. Its conduction edge passes over up to as many empty levels that are spread over fewer than ten atoms.", "run_times": ["r²SCAN and HSE06 on the channel's crystal in our DFT code (8 atoms): 8 s on 16 vCPUs (Intel Xeon).", "melt, quench and vibrations of the glass with PET-MAD, 6 runs (114 atoms): 875 to 1,836 s each on 4 vCPUs (AMD EPYC, Intel Xeon).", "r²SCAN relaxation of the glass in our DFT code, 6 runs (114 atoms): 257 to 778 s each on 16 vCPUs (AMD EPYC, Intel Xeon).", "levels of the glass in our DFT code, once with HSE06 and twice with dielectric-dependent PBE0, 6 runs (114 atoms): 274 to 565 s each on 16 vCPUs (AMD EPYC).", "melt and quench of the insulator on the channel with PET-MAD, 10 runs (277 atoms): 993 to 1,587 s each on 16 vCPUs (AMD EPYC).", "r²SCAN relaxation of the stack in our DFT code, 10 runs (373 atoms): 217 to 837 s each on 16 vCPUs (AMD EPYC, Intel Xeon)."]}